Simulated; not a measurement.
{"formula": "UPu2N4", "space_group": "Pbam", "property": "magnetic ground state among collinear orders", "method": {"name": "r²SCAN", "program": "dft", "known_error": "On compounds of Ce, Yb and the actinides in our tests, it told rightly whether a magnet has a net moment or is an antiferromagnet in 29 of 41, and gave moments to 30 of 43 that have no magnetic order."}, "notes": ["The moments are spins alone, and a site's is that within a sphere whose radius is about 0.4 of its atom's shortest bond.", "A label such as N1 counts that element's sites, in the structure's order.", "The values with spin–orbit coupling rest on a further run, with no atom moved and the spins started along c. All the others leave it out. A small change in an actinide's spin doesn't show that the coupling matters little.", "The polarisation is averaged over about 0.1 eV.", "A partly filled 5f shell has several states in r²SCAN, and a calculation can end in one that is up to 0.1 eV per atom above the lowest, with another gap and another ranking of the magnetic orders. In our tests, r²SCAN's volumes for metals with moments on uranium, plutonium or americium ran from 6% too small to 15% too large. In our tests against measurement, r²SCAN bound U₂N₃ too strongly, by 0.12 to 0.15 eV per atom, though it had UN's formation energy right.", "The moments on uranium and plutonium are the spins alone, without the orbital moment, which opposes the spin and is usually as large or larger. The real moments on uranium and plutonium, and their order, may be quite different, and in many such metals they vanish. With five 5f electrons plutonium's real moment is about 1 μB at most, and with six it is zero, so a larger spin here doesn't mean a larger real moment.", "r²SCAN can give a metal moments that are too large, or that the real one lacks, and can choose the wrong order."], "caution": "Some of these results are doubtful; see the notes after them.", "structure": {"cell": {"a": 5.826, "b": 10.021, "c": 3.539}, "sites": [["U", "2a", 0, 0, 0], ["Pu", "4h", 0.0544, 0.3247, 0.5], ["N", "4g", 0.1474, 0.8071, 0], ["N", "4h", 0.2348, 0.0398, 0.5]], "relaxed_in": "r²SCAN", "starting_structure": "a calculated one from the Alexandria database"}, "values": {"magnetic_order": "ferromagnetic", "kind_of_order_is_decided_in_this_method": true, "net_moment_μB_per_formula_unit": 10.0, "magnetisation_T": 1.13, "site_moments_μB": {"U": 0.46, "Pu": 4.11, "N1": -0.13, "N2": -0.12}, "spin_polarisation_at_fermi_level_percent": 100, "whole_band_gap_of_the_insulating_spin_eV": 1.83, "with_spin_orbit": {"sizes_of_spin_moments_μB": {"U": 0.44, "Pu": 3.91}, "net_spin_moment_μB_per_formula_unit": 9.61}, "without_it_on_the_same_k_points": {"sizes_of_spin_moments_μB": {"U": 0.46, "Pu": 4.11}, "net_spin_moment_μB_per_formula_unit": 10.0}, "list_of_orders": [{"order": "parallel spins", "energy_meV_per_magnetic_atom": 0}, {"order": "spins opposed in none of the Pu–Pu pairs at 3.28 Å, none at 3.54 Å, all at 3.57 Å, none at 4.82 Å and all at 5.50 Å (no moment on U)", "energy_meV_per_magnetic_atom": 19.3}, {"order": "spins opposed in half of the Pu–Pu pairs at 3.28 Å, none at 3.54 Å, all at 3.57 Å, half at 4.82 Å and half at 5.50 Å (0.2 μB on only half of the U)", "energy_meV_per_magnetic_atom": 35}, {"order": "spins opposed in none of the Pu–Pu pairs at 3.28 Å, half at 3.54 Å, none at 3.57 Å, half at 4.82 Å and none at 5.50 Å (0.4 μB on only half of the U)", "energy_meV_per_magnetic_atom": 36}, {"order": "spins opposed in none of the Pu–Pu pairs at 3.28 Å, all at 3.54 Å, all at 3.57 Å, all at 4.82 Å and all at 5.50 Å (no moment on U)", "energy_meV_per_magnetic_atom": 59}]}, "ground_state": {"method": "r²SCAN", "program": "dft", "energy_above_hull_meV_per_atom": 0}, "notes_on_the_results": {"notes": ["By their coarse meshes of k-points, the list's energies can be several meV off.", "The pairs that N bridges at over 140° are Pu–N–Pu at 4.82 Å (150°) and 5.50 Å (171°).", "This is the lowest state found from 17 collinear starts. The list's distances and energies, per U or Pu atom, are from rougher runs with fewer k-points, on the structure relaxed from parallel spins. With the two compared states relaxed and with the full k-points, the best other state lies 13.4 meV per U or Pu atom higher. The list leaves out further states, from +39 up.", "It is a half-metal, with its gap in the minority spin. DFT can miss strong correlation in the 5f bands of uranium and plutonium, so the real states at the Fermi level may be quite different."]}}